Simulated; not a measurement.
{"formula": "ZnFe2O4", "space_group": "Fd-3m", "property": "relaxed structure and ground state", "method": {"name": "LDA", "program": "dft", "in_general": "The crystal is relaxed with density functional theory in a plane-wave PAW code, using LDA, the local density approximation, with spin. DFT starts from a learned potential's guess (PET-MAD or PET-OMat) where that lies near the starting structure, and from the starting structure too where the guess goes far. A few collinear magnetic orders are tried wherever a moment survives, and the relaxation keeps the starting symmetry unless such an order lowers it. All this is at 0 K, for perfectly ordered crystals, without zero-point energy, spin–orbit coupling, a Hubbard U or long-range dispersion forces.", "caveats": ["The ground state's runs didn't search the filling of the open d or f shell, so a state of lower energy, perhaps with a gap, may have been missed.", "Its PAW files were made for PBE, and in tests two programs' LDA formation energies typically differed by 0.01 eV per atom, and by 0.02 in oxides."]}, "caution": "Some of these results are doubtful; see the notes after them.", "values": {"volume_Å3_per_atom": 9.06, "density_g_per_cm3": 6.31, "formation_energy_eV_per_atom": -1.564, "band_gap_eV": 0.0, "magnetic_order": "ferromagnetic", "net_spin_moment_μB_per_formula_unit": 2.0, "largest_atomic_spin_moment_μB": 0.87}, "structure": {"origin_choice": 2, "cell": {"a": 7.976}, "sites": [["Zn", "8a", 0.125, 0.125, 0.125], ["Fe", "16d", 0.5, 0.5, 0.5], ["O", "32e", 0.263, 0.263, 0.263]], "relaxed_in": "LDA", "starting_structure": "a measured one from the Crystallography Open Database", "before_relaxation": {"space_group": "Fd-3m", "origin_choice": 2, "cell": {"a": 8.441}, "sites": [["Zn", "8a", 0.125, 0.125, 0.125], ["Fe", "16d", 0.5, 0.5, 0.5], ["O", "32e", 0.2605, 0.2605, 0.2605]]}}, "measured": ["Measured at an unlisted temperature: a = 8.441 Å (Levy et al., Physics and Chemistry of Minerals, 2000; COD 9006893). The relaxed volume is 15.6% smaller. In the measured cell, the relaxed fractional coordinates put every atom within 0.04 Å of its measured place."], "notes_on_the_results": {"notes": ["Relaxed ZnFe₂O₄: space group Fd-3m, 14 atoms in the primitive cell, 9.06 Å³ per atom, 6.31 g/cm³", "Neighbours: Zn has 4 O at 1.91 Å [ZnO₄ tetrahedron]. Fe has 6 O at 1.90 Å [FeO₆ octahedron, angles 84 to 96°]. O has 3 Fe at 1.90 Å and 1 Zn at 1.91 Å. The shortest Fe–Fe distance is 2.82 Å, Zn–Fe 3.31 Å and Zn–Zn 3.45 Å.", "Formation energy: −1.564 eV per atom, from hcp Zn (space group P6_3/mmc), hcp Fe (space group P6_3/mmc; LDA puts this form 160 meV per atom lower than bcc Fe) and O₂ molecules.", "Magnetism: ferromagnetic, with a net moment of 2.00 μB per formula unit (μ₀M = 0.367 T). The moments within atomic spheres, whose radii are about 0.4 of each atom's shortest bond and so grow with it, are Fe 0.87 μB.", "This is the lowest state found from 18 collinear starts. On the structure relaxed from parallel spins, rougher runs with fewer k-points give the states these energies in meV per Fe, by the share of Fe–Fe pairs that are opposed: parallel, 0; 1/4 at 2.82 Å and half at 4.88 Å, +22; 1/3 at 2.82 Å and 2/3 at 4.88 Å, +33; 2/3 at 2.82 Å and 2/3 at 4.88 Å, +58. With each relaxed and with the full k-points, the best other state lies 9.1 meV per Fe higher. The list leaves out further states, from +62 up.", "The Fe ions lie on a symmetry axis with their d level partly filled. Uniform strains that split it led to no clearly lower state, but no run started from a Jahn–Teller distortion that alternates from ion to ion. So LDA could have missed a gap that needs such a distortion, or an order of the orbitals or charges.", "Band gap (LDA): none, so it is a metal. The density of states at the Fermi level, averaged over about 0.1 eV, is 0.91 per eV per atom. Its spin polarisation is 100%, in favour of the minority spin. It is a half-metal: the majority spin has a gap of 0.95 eV, with the Fermi level 0.59 eV above the gap's lower edge."]}, "run_times": {"this_calculation": ["LDA single point, 23 runs: from 2 s (14 atoms, 5×5×5 k-mesh, light settings) to 6.2 min (28 atoms, 64 k-points, spin-polarised, light settings) on 4 vCPUs (Intel Xeon), summing to 24 min.", "LDA single point (28 atoms, 512 k-points, spin-polarised): 4.2 min on 16 vCPUs (Intel Xeon).", "LDA relaxation, 5 runs (spin-polarised): from 18 s (14 atoms, 9×9×9 k-mesh, 2 steps) to 6.2 min (28 atoms, 196 k-points, 9 steps) on 16 vCPUs (Intel Xeon), summing to 11 min.", "LDA single point with band energies (14 atoms, 1,024 k-points, bands at 72 k-points, spin-polarised): 27 s on 16 vCPUs (Intel Xeon).", "LDA single point with band energies, 2 runs (14 atoms, 1,024 k-points, spin-polarised): 18 s (bands at 16 k-points) and 28 s (bands at 17 k-points) on 4 vCPUs (Intel Xeon).", "Together these used 5.9 vCPU-hours."]}}